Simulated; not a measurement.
{"formula": "C15H8O7S", "space_group": "P-1", "property": "electric field gradients and quadrupole couplings", "method": {"name": "r²SCAN+rVV10", "program": "dft", "known_error": "In our tests on 74 crystals, 83 quadrupole couplings of various elements lay typically 10% from the measured ones, and within 25% four times in five, though small ones can be far off."}, "notes": ["The gradients are for atoms at rest. Vzz is the tensor's principal value of largest size. A coupling is the size of eQVzz/h, for the isotope's tabulated quadrupole moment Q (Stone, IAEA, INDC(NDS)-0833, 2021). A site's number counts its element's sites in the structure's order.", "Our tests had no ²H. Where water or a CH₃, NH₃ or NH₄ group turns, a measured coupling is an average, and can be far smaller."], "caution": "Some of these results are doubtful; see the notes after them.", "structure": {"cell": {"a": 9.156, "b": 9.095, "c": 9.483, "alpha": 68.35, "beta": 63.8, "gamma": 61.03}, "sites": [["C", "2i", 0.0005, 0.094, 0.1629], ["C", "2i", 0.0244, 0.646, 0.1153], ["C", "2i", 0.0424, 0.5161, 0.2519], ["C", "2i", 0.0264, 0.9475, 0.2987], ["C", "2i", 0.1121, 0.2978, 0.947], ["C", "2i", 0.1373, 0.8514, 0.8956], ["C", "2i", 0.1286, 0.1721, 0.082], ["C", "2i", 0.153, 0.7194, 0.0353], ["C", "2i", 0.1777, 0.4579, 0.31], ["C", "2i", 0.1749, 0.8985, 0.3523], ["C", "2i", 0.2941, 0.6585, 0.0929], ["C", "2i", 0.2782, 0.1144, 0.1398], ["C", "2i", 0.3052, 0.5303, 0.2277], ["C", "2i", 0.2911, 0.9739, 0.279], ["C", "2i", 0.3785, 0.9093, 0.6739], ["H", "2i", 0.1837, 0.3571, 0.4161], ["H", "2i", 0.1854, 0.7942, 0.4553], ["H", "2i", 0.3522, 0.8442, 0.6172], ["H", "2i", 0.3928, 0.7141, 0.0304], ["H", "2i", 0.414, 0.4842, 0.2715], ["H", "2i", 0.364, 1.0383, 0.6062], ["H", "2i", 0.4015, 0.9345, 0.3186], ["H", "2i", 0.5103, 0.836, 0.6847], ["O", "2i", 0.0663, 0.1369, 0.6338], ["O", "2i", 0.0779, 0.5651, 0.6708], ["O", "2i", 0.2287, 0.382, 0.8708], ["O", "2i", 0.2585, 0.9198, 0.8347], ["O", "2i", 0.3499, 0.3114, 0.6045], ["O", "2i", 0.3505, 0.5671, 0.6433], ["O", "2i", 0.3883, 0.1793, 0.0774], ["S", "2i", 0.2707, 0.4509, 0.6831]], "relaxed_in": "r²SCAN+rVV10", "starting_structure": "a measured one from the Crystallography Open Database"}, "values": {"sites": {"C1": {"Vzz_1e21_V_per_m2": 1.31, "asymmetry": 0.39}, "C2": {"Vzz_1e21_V_per_m2": 1.81, "asymmetry": 0.29}, "C3": {"Vzz_1e21_V_per_m2": -3.82, "asymmetry": 0.98}, "C4": {"Vzz_1e21_V_per_m2": 4.06, "asymmetry": 0.15}, "C5": {"Vzz_1e21_V_per_m2": -3.66, "asymmetry": 0.93}, "C6": {"Vzz_1e21_V_per_m2": -3.21, "asymmetry": 0.42}, "C7": {"Vzz_1e21_V_per_m2": 1.65, "asymmetry": 0.05}, "C8": {"Vzz_1e21_V_per_m2": 2.4, "asymmetry": 0.33}, "C9": {"Vzz_1e21_V_per_m2": 2.86, "asymmetry": 0.21}, "C10": {"Vzz_1e21_V_per_m2": 3.76, "asymmetry": 0.4}, "C11": {"Vzz_1e21_V_per_m2": 3.29, "asymmetry": 0.33}, "C12": {"Vzz_1e21_V_per_m2": 4.13, "asymmetry": 0.21}, "C13": {"Vzz_1e21_V_per_m2": 3.34, "asymmetry": 0.19}, "C14": {"Vzz_1e21_V_per_m2": 3.63, "asymmetry": 0.39}, "C15": {"Vzz_1e21_V_per_m2": 5.3, "asymmetry": 0.08}, "H1": {"Vzz_1e21_V_per_m2": 2.77, "asymmetry": 0.05, "isotope": "2H", "quadrupole_coupling_size_MHz": 0.192, "highest_NQR_line_MHz": 0.146}, "H2": {"Vzz_1e21_V_per_m2": 2.84, "asymmetry": 0.03, "isotope": "2H", "quadrupole_coupling_size_MHz": 0.196, "highest_NQR_line_MHz": 0.148}, "H3": {"Vzz_1e21_V_per_m2": 2.75, "asymmetry": 0.11, "isotope": "2H", "quadrupole_coupling_size_MHz": 0.19, "highest_NQR_line_MHz": 0.147}, "H4": {"Vzz_1e21_V_per_m2": 2.75, "asymmetry": 0.05, "isotope": "2H", "quadrupole_coupling_size_MHz": 0.19, "highest_NQR_line_MHz": 0.144}, "H5": {"Vzz_1e21_V_per_m2": 2.8, "asymmetry": 0.05, "isotope": "2H", "quadrupole_coupling_size_MHz": 0.194, "highest_NQR_line_MHz": 0.148}, "H6": {"Vzz_1e21_V_per_m2": 2.8, "asymmetry": 0.1, "isotope": "2H", "quadrupole_coupling_size_MHz": 0.194, "highest_NQR_line_MHz": 0.15}, "H7": {"Vzz_1e21_V_per_m2": 2.81, "asymmetry": 0.04, "isotope": "2H", "quadrupole_coupling_size_MHz": 0.194, "highest_NQR_line_MHz": 0.147}, "H8": {"Vzz_1e21_V_per_m2": 2.74, "asymmetry": 0.08, "isotope": "2H", "quadrupole_coupling_size_MHz": 0.189, "highest_NQR_line_MHz": 0.146}, "O1": {"Vzz_1e21_V_per_m2": -19.1, "asymmetry": 0.24, "Vzz_axis": "at 87° to its shortest bond (to C)", "isotope": "17O", "quadrupole_coupling_size_MHz": 11.9, "highest_NQR_line_MHz": 3.52}, "O2": {"Vzz_1e21_V_per_m2": 16.3, "asymmetry": 0.87, "Vzz_axis": "at 34° to its shortest bond (to C)", "isotope": "17O", "quadrupole_coupling_size_MHz": 10.1, "highest_NQR_line_MHz": 2.73}, "O3": {"Vzz_1e21_V_per_m2": 16.9, "asymmetry": 0.76, "Vzz_axis": "at 34° to its shortest bond (to C)", "isotope": "17O", "quadrupole_coupling_size_MHz": 10.5, "highest_NQR_line_MHz": 2.88}, "O4": {"Vzz_1e21_V_per_m2": 18.6, "asymmetry": 0.99, "isotope": "17O", "quadrupole_coupling_size_MHz": 11.5, "highest_NQR_line_MHz": 3.05}, "O5": {"Vzz_1e21_V_per_m2": 11.7, "asymmetry": 0.06, "Vzz_axis": "towards a neighbouring S", "isotope": "17O", "quadrupole_coupling_size_MHz": 7.22, "highest_NQR_line_MHz": 2.17}, "O6": {"Vzz_1e21_V_per_m2": 12.0, "asymmetry": 0.29, "Vzz_axis": "towards a neighbouring S", "isotope": "17O", "quadrupole_coupling_size_MHz": 7.42, "highest_NQR_line_MHz": 2.19}, "O7": {"Vzz_1e21_V_per_m2": -19.4, "asymmetry": 0.27, "Vzz_axis": "at 87° to its shortest bond (to C)", "isotope": "17O", "quadrupole_coupling_size_MHz": 12.0, "highest_NQR_line_MHz": 3.56}, "S": {"Vzz_1e21_V_per_m2": -8.19, "asymmetry": 0.66, "isotope": "33S", "quadrupole_coupling_size_MHz": 13.7, "highest_NQR_line_MHz": 7.34}}}, "ground_state": {"method": "r²SCAN+rVV10", "program": "dft", "energy_above_hull_meV_per_atom": 311, "magnetic_order": "none"}, "notes_on_the_results": {"notes": ["By Löwdin's projections, O1's p orbital along the axis of Vzz holds 1.86 electrons, and the two across it 1.43 each on average; O4's p orbital along the axis of Vzz holds 1.24 electrons, and the two across it 1.74 each on average; O7's p orbital along the axis of Vzz holds 1.86 electrons, and the two across it 1.42 each on average. These counts move charge from anions to cations, so they compare only between sites with like neighbours, and to about 0.03 electron. In our tests such counts followed large changes of a gradient, but not always those of about 10%.", "Where the asymmetry is near 1, Vzz's sign and axis say little.", "The remaining notes are on the crystal's structure and ground state.", "Its volume ends 7% smaller than in the measured structure from which it began. The calculation leaves out thermal and zero-point expansion.", "In our tests on crystals of molecules, so narrow a gap in r²SCAN+rVV10 was typically 25 to 40% narrower than HSE06's, which may itself be too narrow."]}, "run_times": {"this_property": ["r²SCAN+rVV10 single point with electric field gradients (62 atoms, 4×4×4 k-mesh): 26 s on 16 vCPUs (AMD EPYC).", "r²SCAN+rVV10 single point (62 atoms, 4×4×4 k-mesh): 66 s on 16 vCPUs (Intel Xeon).", "Together these used 25 vCPU-minutes."]}}